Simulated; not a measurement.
{"material": "amorphous ZrO₂", "defect": "Nb in place of Zr", "method": "These results are calculated by density functional theory, in the hybrid HSE06 unless a key names another functional. The film is modelled by 6 periodic cells, with no surface, which were chosen from 12 for a low energy and a wide gap. First the learned potential PET-MAD-S 1.6 quenched them from the melt at about 70 K/ps, with springs to keep hot anions from pairing. r²SCAN then aged each by keeping whichever of over 100 local disturbances lowered it, and r²SCAN+rVV10 relaxed it to zero stress. Plain r²SCAN then relaxed its atoms once more. Each site is a random Zr atom of a cell. The film only relaxes about the defect, and isn't melted or annealed with it, so an impurity that was there during growth may be bonded otherwise. Our plane-wave PAW DFT code relaxed each charge at fixed volume and spin, first in r²SCAN (500 eV) from distorted starts and from the neighbouring charges' structures, and then in HSE06 (450 eV) from the best of those, at Γ. Spin–orbit coupling and zero-point motion are left out. Charged cells have Kumagai and Oba's correction, and vertical levels that of Gake et al., both in our own code, with the film's dielectric constants from perturbation theory in r²SCAN, at Γ in one to three of its cells.", "known_error": "In our tests, mostly on vacancies, H and main-group guests in oxides and nitrides, a site's thermodynamic level in HSE06 moved by 0.05 eV in VASP at the same structures (root mean square), by 0.2 in a cell four times as large, and by 0.2 with 60% more starts, which moved a mean of six sites by 0.1. Most hardly moved, and a few by 1 eV or more. Those starts moved HSE06's vertical levels by 0.4 eV, and formation energies in both HSE06 and r²SCAN by 0.2, apart from two sites in Si₃N₄. Where we compared them, HSE06's gaps of such cells lay from about 1.5 eV under measured ones (SiO₂ and AlN) to about 1 over (Nb₂O₅), so whether a level near an edge is in a real film's gap isn't settled.", "check_against_measurements": "In HSE06, eleven vertical levels in amorphous oxides were 0.9 eV from measured absorption, photoemission and detrapping energies (root mean square), which misses our bar of 0.6, though an absorption also has the attraction that these leave out. The error in a change was 1.2 eV, against 2.1 for predicting none. HSE06's thermodynamic levels in two silicate glasses failed against redox potentials in melts: under 80% of pairs were in order, and changes were worse than predicting none. A melt compensates each charge and these cells don't, and the errors follow the defect's charge, by about 1 eV for each unit.", "definitions": "A level is the Fermi level at which two relaxed charges are equal in energy, whatever barrier lies between them. A vertical level keeps the atoms of its first charge, and has no attraction between electron and hole. Each method's edges are its own highest filled and lowest empty levels of the same cell with nothing added. They can be tail states, and they and the film's own traps can lie on the miscoordinated atoms that a fast quench leaves. U is the level at which a charge gains an electron less that at which it loses one. It is given only at sites where every carrier is on or beside the defect, and the spin on the Nb changes in both steps with no bond between anions made or broken, so its mean needn't be the difference of the mean levels. A carrier counts as spread if under about half of it lies in a sphere of 15 atoms' volume. So small a cell can't hold a shallow, hydrogen-like state. A state with no unpaired electron is spin-restricted. Each method has its own state of each charge, which is the lowest that it found, except that one with a spread carrier has to be 0.7 eV lower to count, and one with a carrier trapped elsewhere 0.5 eV. Charges that weren't tried can be lower, as the film itself can trap further carriers. A bond is any contact within 0.45 Å of the covalent radii's sum that no third atom bridges at over 80°. Formation energies have the Fermi level at the method's own valence edge, and exchange atoms with bcc Nb and ω-Zr. They leave out what the glass itself gained, where undoing the defect shows a gain. If the Nb held all the change, its formal valence would be the charge plus 4. An atom's spin or share is that in its Voronoi cell.", "charges_tried": ["+1", "0", "−1"], "site": "1 of 6", "place_angstrom": [2.57, 9.82, 9.11], "bonds_of_the_Zr_that_was_there_in_r2scan": "O at 2.03, O at 2.04, O at 2.05, O at 2.09, O at 2.15, O at 2.20 Å", "the_host_cells_atoms_by_number_of_bonds_in_r2scan": {"O": {"2": 1, "3": 48, "4": 23}, "Zr": {"5": 1, "6": 12, "7": 23}}, "structure_before_relaxing_made_from_the_r2scan_host": {"lattice_angstrom": [[10.781, -0.243, 0.271], [-0.239, 11.402, 0.036], [0.272, 0.034, 10.858]], "positions_angstrom": {"O1": [11.08, 0.84, 10.55], "O2": [0.97, 1.37, 7.25], "O3": [10.12, 6.13, 8.56], "O4": [5.57, 4.63, 1.1], "O5": [1.54, 9.35, 1.35], "O6": [9.0, 8.12, 9.72], "O7": [5.75, 11.24, 7.45], "O8": [2.54, 5.81, 5.42], "O9": [9.94, 6.13, 0.72], "O10": [10.01, 3.56, 1.99], "O11": [0.52, 10.02, 9.43], "O12": [8.1, 4.27, 5.64], "O13": [11.04, 8.69, 3.85], "O14": [5.45, 4.95, 3.89], "O15": [10.36, 9.97, 7.36], "O16": [4.99, 7.62, 0.93], "O17": [-0.52, 7.84, 6.15], "O18": [5.62, 1.86, 1.36], "O19": [8.41, 4.07, 10.84], "O20": [6.07, 11.73, 3.92], "O21": [2.15, 5.17, 8.2], "O22": [10.06, 2.67, 4.63], "O23": [7.68, 6.67, 6.72], "O24": [0.89, 3.88, 10.21], "O25": [4.41, 1.62, 6.08], "O26": [2.54, 5.73, 0.32], "O27": [3.29, 10.88, 4.7], "O28": [9.12, -0.2, 4.6], "O29": [1.23, 0.35, 2.14], "O30": [2.76, -0.11, 10.47], "O31": [3.28, 3.02, 0.6], "O32": [5.83, 7.79, 3.59], "O33": [5.27, 1.02, 9.83], "O34": [-0.43, 5.56, 4.37], "O35": [0.93, 6.89, 2.11], "O36": [8.14, 5.87, 2.97], "O37": [4.39, 6.22, 8.71], "O38": [1.71, 8.08, 8.19], "O39": [9.53, 9.22, 1.45], "O40": [6.79, 6.54, 9.44], "O41": [3.18, 8.34, 5.77], "O42": [7.19, 1.91, 5.92], "O43": [7.02, 2.24, 8.62], "O44": [8.09, 4.61, 8.17], "O45": [1.83, 4.36, 2.76], "O46": [7.95, 9.43, 6.35], "O47": [5.34, 3.95, 9.29], "O48": [3.11, 2.7, 8.68], "O49": [8.62, 0.52, 7.54], "O50": [9.14, 12.41, 2.06], "O51": [3.34, 8.42, 10.37], "O52": [5.46, 3.86, 6.73], "O53": [7.6, 7.27, 0.99], "O54": [1.35, 13.51, 4.16], "O55": [4.26, 8.84, 8.1], "O56": [7.71, 1.47, 0.09], "O57": [8.6, 8.17, 4.15], "O58": [2.2, 3.26, 6.22], "O59": [4.01, -0.4, 2.04], "O60": [6.9, -1.09, 1.78], "O61": [2.76, 11.06, 7.49], "O62": [4.19, 2.66, 3.62], "O63": [8.66, 10.75, 9.94], "O64": [9.89, 2.33, 8.91], "O65": [3.8, 6.16, 2.57], "O66": [6.35, 9.64, 9.93], "O67": [5.17, 6.74, 6.21], "O68": [7.3, 2.79, 3.3], "O69": [0.91, -0.24, 4.74], "O70": [3.38, 8.62, 3.16], "O71": [10.54, 3.9, 6.92], "O72": [5.75, 9.67, 5.21], "Zr73": [6.19, 6.28, 2.16], "Zr74": [4.95, 2.17, 7.93], "Zr75": [7.76, 9.18, 0.33], "Zr76": [7.16, 0.15, 9.12], "Zr77": [3.02, 6.83, 7.28], "Zr78": [8.75, 6.02, 10.06], "Zr79": [9.77, 7.43, 2.54], "Zr80": [0.27, 10.77, 0.55], "Zr81": [10.62, 0.96, 3.77], "Zr82": [2.13, -1.22, 3.24], "Zr83": [5.73, 3.05, 4.8], "Zr84": [5.13, 9.99, 3.16], "Zr85": [10.4, 0.12, 8.64], "Zr86": [6.22, 5.5, 7.68], "Zr87": [3.86, 4.08, 2.33], "Zr88": [1.07, 3.33, 8.03], "Zr89": [9.64, 2.4, 0.26], "Zr90": [5.27, 7.92, 9.79], "Zr91": [7.38, -0.11, 5.74], "Zr92": [3.96, 6.89, 4.46], "Zr93": [7.01, 7.96, 5.35], "Zr94": [8.51, 2.8, 7.26], "Zr95": [2.76, 7.63, 1.37], "Zr96": [10.51, 8.19, 8.39], "Zr97": [3.4, 4.5, 9.7], "Zr98": [1.14, 4.1, 4.72], "Zr99": [0.68, 5.1, 1.08], "Zr100": [4.07, 1.07, 11.47], "Zr101": [4.12, 10.05, 6.43], "Zr102": [8.82, 4.11, 3.72], "Zr103": [6.63, 3.13, 10.69], "Zr104": [2.4, 1.22, 5.74], "Zr105": [7.3, 1.0, 2.21], "Zr106": [9.49, 5.68, 6.56], "Zr107": [9.9, 9.42, 5.4], "Nb108": [2.57, 9.82, 9.11]}}, "gap_in_hse06_ev": 5.28, "gap_in_r2scan_ev": 4.11, "levels": [{"charges": "+1/0", "above_valence_edge_in_hse06_ev": 3.95, "below_conduction_edge_in_hse06_ev": 1.33, "above_valence_edge_in_r2scan_ev": 3.23}, {"charges": "0/−1", "above_valence_edge_in_hse06_ev": 4.41, "below_conduction_edge_in_hse06_ev": 0.87, "above_valence_edge_in_r2scan_ev": 3.58}], "vertical_levels": [{"from_charge": "+1", "to_charge": "0", "above_valence_edge_in_hse06_ev": 4.98, "below_conduction_edge_in_hse06_ev": 0.3}, {"from_charge": "0", "to_charge": "+1", "above_valence_edge_in_hse06_ev": 2.69, "below_conduction_edge_in_hse06_ev": 2.59}, {"from_charge": "−1", "to_charge": "0", "above_valence_edge_in_hse06_ev": 3.33, "below_conduction_edge_in_hse06_ev": 1.95}], "u_by_charge_in_hse06_ev": {"0": 0.46}, "states_in_hse06": [{"charge": "+1", "unpaired_electrons": 0, "lowest_of_the_charges_tried_at_fermi_levels": "below 3.95 eV", "formation_energy_in_r2scan_ev": -0.21, "correction_included_in_hse06_ev": 0.04, "bonds_of_the_added_Nb": "O at 1.86, O at 1.92, O at 1.99, O at 2.01, O at 2.02, O at 2.04 Å", "unpaired_electrons_tried_in_either_method": [0], "starts": {"HSE06": 1, "r²SCAN": 8}, "largest_force_ev_per_angstrom": 0.023, "relaxed_positions_of_atoms_that_moved_over_0.15_angstrom": {"O7": [5.86, 11.11, 7.47], "O14": [5.93, 5.39, 4.11], "O22": [10.18, 2.71, 4.52], "O25": [4.2, 1.15, 6.47], "O26": [2.61, 5.62, 0.42], "O30": [2.84, -0.31, 10.37], "O32": [5.84, 7.94, 3.52], "O36": [8.35, 5.91, 2.87], "O55": [4.21, 8.99, 8.23], "O61": [2.44, 10.71, 7.55], "O62": [4.36, 3.12, 3.79], "Zr83": [6.04, 3.48, 4.78], "Zr87": [3.74, 4.07, 2.22], "Zr101": [4.12, 10.21, 6.48], "Zr102": [8.95, 4.16, 3.65]}}, {"charge": "0", "unpaired_electrons": 1, "carriers": "on or beside the defect", "lowest_of_the_charges_tried_at_fermi_levels": "above 3.95 eV and below 4.41 eV", "formation_energy_in_r2scan_ev": 3.02, "bonds_of_the_added_Nb": "O at 1.92, O at 2.01, O at 2.05, O at 2.06, O at 2.10, O at 2.12 Å", "atoms_with_most_spin": [{"atom": "Nb108", "spin": 0.68}], "unpaired_electrons_tried_in_either_method": [1], "starts": {"HSE06": 1, "r²SCAN": 8}, "largest_force_ev_per_angstrom": 0.026, "relaxed_positions_of_atoms_that_moved_over_0.15_angstrom": {"O7": [5.85, 11.12, 7.48], "O14": [5.95, 5.39, 4.1], "O22": [10.18, 2.69, 4.53], "O25": [4.19, 1.14, 6.47], "O26": [2.62, 5.6, 0.42], "O30": [2.85, -0.27, 10.35], "O32": [5.84, 7.94, 3.52], "O36": [8.36, 5.89, 2.87], "O61": [2.3, 10.66, 7.29], "O62": [4.37, 3.13, 3.8], "O65": [3.88, 6.08, 2.67], "Zr80": [0.35, 10.65, 0.5], "Zr83": [6.05, 3.47, 4.78], "Zr87": [3.75, 4.07, 2.22], "Zr101": [4.09, 10.21, 6.5], "Zr102": [8.97, 4.15, 3.66], "Zr104": [2.28, 1.09, 5.8]}}, {"charge": "−1", "unpaired_electrons": 0, "carriers": "on or beside the defect", "lowest_of_the_charges_tried_at_fermi_levels": "above 4.41 eV", "formation_energy_in_r2scan_ev": 6.6, "correction_included_in_hse06_ev": 0.11, "bonds_of_the_added_Nb": "O at 1.94, O at 2.05, O at 2.08, O at 2.11, O at 2.14, O at 2.22 Å", "other_minima": [{"uncorrected_energy_over_this_in_hse06_ev": 0.08, "unpaired_electrons": 2}], "unpaired_electrons_tried_in_either_method": [0, 2], "starts": {"HSE06": 2, "r²SCAN": 16}, "largest_force_ev_per_angstrom": 0.018, "relaxed_positions_of_atoms_that_moved_over_0.15_angstrom": {"O14": [5.97, 5.37, 4.09], "O15": [10.18, 9.95, 7.35], "O25": [4.17, 1.14, 6.47], "O26": [2.63, 5.59, 0.42], "O30": [2.91, -0.24, 10.29], "O32": [5.82, 7.94, 3.54], "O36": [8.37, 5.88, 2.87], "O61": [2.15, 10.64, 7.15], "O62": [4.36, 3.13, 3.81], "O65": [3.88, 6.07, 2.67], "Zr80": [0.42, 10.61, 0.43], "Zr83": [6.05, 3.47, 4.79], "Zr101": [4.04, 10.24, 6.57], "Zr102": [8.97, 4.14, 3.67], "Zr104": [2.26, 1.04, 5.8], "Nb108": [2.66, 9.8, 8.95]}}]}